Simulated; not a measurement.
{"series": "Mo(CO)4*, on the clean faces of conductors", "what_changes": "the face", "about": "These values are gathered from the members' own records, and the series may have further members that aren't given here. A pair of members is compared in the methods that have both. The methods disagree on it if two put it in opposite orders, each by more than any stated margin, and it's otherwise too close to tell if one is within that margin. Signs are counted likewise. A percentage is null where the mean size is within the margin. Agreement between methods doesn't show that they're right.", "quantities": [{"quantity": "the energy of Mo(solid) + 4 CH4(g) + 4 H2O(g) → Mo(CO)4* + 12 H2(g), in eV", "methods_and_checks": ["Plane-wave PAW DFT. rev-vdW-DF2 made the structures and vibrations, from starts that learned potentials proposed, and r²SCAN+rVV10, optB88-vdW and RPBE are single points on those structures. optB88-vdW is close kin to rev-vdW-DF2, so their agreement shows little, and RPBE has no dispersion, so it binds large fragments too weakly. A star marks what is adsorbed. Each fragment is alone in its cell on a clean face, where a film that grows is crowded and rough. Energies are electronic, with no zero-point energy unless they say so. Against 9 binding energies of H, O and small molecules on Ru, Rh and Ir, derived from measurements, the mean absolute error was 0.33 eV (29% of the mean size) in rev-vdW-DF2, 0.49 (43%) in r²SCAN+rVV10, 0.33 (29%) in optB88-vdW and 0.29 (25%) in RPBE. In rev-vdW-DF2, all of them were too strong. RPBE's error is mostly that of NH₃ and two alkanes, which it binds too weakly or not at all. In rev-vdW-DF2, 7 differences between them of over 0.2 eV (0.61 on average) were 25% off, and 100% had the right sign. So rev-vdW-DF2 missed our pass mark (0.2 eV and 25%, with differences under 50% off and 85% right in sign). Trends between faces are barely tested. No measured case had a halogen, a precursor or a large ligand, or was on Mo or a compound. In all 26 whole reactions that were checked against tabulated enthalpies (of metal halides, carbonyls and RuO₄), all four methods put the way from the gaseous precursor to the film too far uphill, by a mean 1.6 to 1.9 eV a molecule (47% to 57% of the mean size). Their spread doesn't show this error, and how it's shared among the steps is unknown."], "members": [{"member": "Mo(110)", "rev-vdW-DF2": 2.97, "r²SCAN+rVV10": 3.49, "optB88-vdW": 2.78, "RPBE": 5.24}, {"member": "Mo(111)", "rev-vdW-DF2": 3.57, "r²SCAN+rVV10": 4.16, "optB88-vdW": 3.3, "RPBE": 5.55}, {"member": "Mo(321)", "rev-vdW-DF2": 2.87, "r²SCAN+rVV10": 3.35, "optB88-vdW": 2.74, "RPBE": 5.16}, {"member": "Mo₃Si(110)", "note": "In DFT 2 of its 5 starts didn't stay whole, and the lowest of those became Mo(CO)3* + CO*, so this minimum may be a high and short-lived one, whose energy is no guide to how strongly the face binds it.", "rev-vdW-DF2": 5.81, "r²SCAN+rVV10": 6.85, "optB88-vdW": 5.34, "RPBE": 6.94}, {"member": "Mo₅Si₃(110)", "rev-vdW-DF2": 5.65, "r²SCAN+rVV10": 6.6, "optB88-vdW": 5.38, "RPBE": 7.44}, {"member": "hexagonal MoSi₂(10-11)", "rev-vdW-DF2": 5.96, "r²SCAN+rVV10": 6.93, "optB88-vdW": 5.59, "RPBE": 7.62}, {"member": "tetragonal MoSi₂(110)", "note": "It has a ligand that touches its Mo only by another atom than the usual C, which is 3.11 Å away.", "rev-vdW-DF2": 5.02, "r²SCAN+rVV10": 5.94, "optB88-vdW": 4.67, "RPBE": 6.96}, {"member": "tetragonal MoSi₂(112)", "note": "In DFT 1 of its 4 starts didn't stay whole, and the lowest of those became Mo(CO)3* + CO*, so this minimum may be a high and short-lived one, whose energy is no guide to how strongly the face binds it.", "rev-vdW-DF2": 6.0, "r²SCAN+rVV10": 6.95, "optB88-vdW": 5.68, "RPBE": 7.49}, {"member": "β-Mo₂N(001)", "note": "It has a ligand that touches its Mo only by another atom than the usual C, which is 3.34 Å away.", "rev-vdW-DF2": 4.8, "r²SCAN+rVV10": 5.5, "optB88-vdW": 4.49, "RPBE": 7.18}], "agreement": {"margin": 0.05, "all methods but RPBE": {"on_each_member's_sign": {"agree": 9, "disagree": 0}, "on_each_pair's_order": {"agree": 33, "disagree": 0, "too_close_to_tell": 3}}, "all methods": {"on_each_member's_sign": {"agree": 9, "disagree": 0}, "on_each_pair's_order": {"agree": 29, "disagree": 4, "too_close_to_tell": 3}}, "r²SCAN+rVV10 against rev-vdW-DF2": {"on_each_member's_sign": {"agree": 9, "disagree": 0}, "on_each_pair's_order": {"agree": 35, "disagree": 0, "too_close_to_tell": 1}, "mean_difference": 0.791, "mean_absolute_difference_as_percent_of_the_mean_size": 16.7, "mean_absolute_difference_in_changes_between_members_as_percent_of_their_mean_size": 17.0}, "optB88-vdW against rev-vdW-DF2": {"on_each_member's_sign": {"agree": 9, "disagree": 0}, "on_each_pair's_order": {"agree": 33, "disagree": 0, "too_close_to_tell": 3}, "mean_difference": -0.298, "mean_absolute_difference_as_percent_of_the_mean_size": 6.3, "mean_absolute_difference_in_changes_between_members_as_percent_of_their_mean_size": 7.9}, "RPBE against rev-vdW-DF2": {"on_each_member's_sign": {"agree": 9, "disagree": 0}, "on_each_pair's_order": {"agree": 30, "disagree": 3, "too_close_to_tell": 3}, "mean_difference": 1.88, "mean_absolute_difference_as_percent_of_the_mean_size": 39.7, "mean_absolute_difference_in_changes_between_members_as_percent_of_their_mean_size": 32.8}}}]}